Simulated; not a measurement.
{"formula": "FrLa2F7", "space_group": "Cmmm", "property": "spin–orbit splittings at the band edges", "method": {"name": "r²SCAN with spin–orbit coupling", "program": "dft", "known_error": "In our tests on 11 semiconductors with no atom heavier than tellurium, r²SCAN's split-off energies were typically 5% under the measured ones (in Carrier and Wei, arXiv:cond-mat/0403409), while its gaps are usually too narrow, and its spin splittings have had only one test against measurement (Sakano et al., arXiv:1205.3005)."}, "notes": ["The bands, and so the gap, were made self-consistent with spin–orbit coupling, with no atom moved.", "The crystal has an inversion, which with time reversal keeps every level twofold, so no band's spins are split.", "The remaining notes are on the crystal's structure and ground state.", "Nearly all the compounds of Fr from which the hull is built are copies of like elements' compounds, so a missing competing phase is likelier than usual.", "The gap of a halide in r²SCAN is typically 25 to 35% too narrow, by our tests."], "values": {"r²SCAN_gap_without_the_coupling_eV": 6.88, "r²SCAN_gap_with_the_coupling_eV": 6.83, "valence_top_at": "Γ", "conduction_bottom_at": "Γ", "valence_spin_splitting_meV": 0, "valence_spin_splitting_coefficient_α_eV_Å": 0, "conduction_spin_splitting_meV": 0, "conduction_spin_splitting_coefficient_α_eV_Å": 0}, "structure": {"cell": {"a": 7.509, "b": 12.205, "c": 4.682}, "sites": [["Fr", "2a", 0, 0, 0], ["La", "4j", 0, 0.3073, 0.5], ["F", "2c", 0.5, 0, 0.5], ["F", "4i", 0, 0.2889, 0], ["F", "8q", 0.1892, 0.1472, 0.5]], "relaxed_in": "r²SCAN", "starting_structure": "a guess, made by putting other elements into another crystal's structure, with its cell estimated from like compounds, by learned potentials and a fit to DFT's volumes"}, "ground_state": {"method": "r²SCAN", "program": "dft", "energy_above_hull_meV_per_atom": 51, "magnetic_order": "none"}, "notes_on_the_results": {"notes": ["Without the coupling, neither edge is a threefold level that lies clear of the other bands, so no split-off energy is given."]}, "run_times": {"this_property": ["r²SCAN+SOC single point with band energies (10 atoms, 54 k-points, with a search for the band edges over many further k-points): 2.6 min on 16 vCPUs (Intel Xeon)."]}}